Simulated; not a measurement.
{"formula": "YIr", "space_group": "Pm-3m", "property": "a structure, formation energy and energy above competing phases from up to four learned potentials", "method": {"name": "a look by learned potentials, starting from the crystal as relaxed in r²SCAN", "program": "UPET 0.3.1; MACE 0.3.16; ASE 3.30", "run_in": "the learned potential PET-OMATPES", "as_run": ["Learned potentials relaxed the crystal again, with its symmetry kept, so the structure and all values here come from their relaxations and not from DFT's. They give no moments and no gap. This is PET-OMATPES's structure."], "in_general": "Up to four learned potentials, and not DFT, relax the crystal, its elements and its likeliest competing phases: PET-MAD 1.6 and PET-OMATPES, which learned r²SCAN, and PET-OMat and MACE-MPA-0, which learned PBE. The first that suits it gives the values. None has dispersion or tells magnetic orders apart. For nine in ten dense, nonmagnetic crystals, volume was within 1% of r²SCAN's, and energy above competing phases within 25 meV per atom. ASE relaxes each structure, and our own scripts compare their energies. A gas is taken as a solid, with a fixed correction to r²SCAN's gas in the potentials that learned that functional."}, "notes": ["potential | learned from | space group | volume (Å³ per atom) | formation energy (eV per atom) | height above the lowest mixture (meV per atom)", "Fixed settings of the potentials' relaxations of a crystal and its competing phases, unless a run says otherwise: BFGS moves the atoms and the cell together, in steps of up to 0.15 Å, until the forces are under 0.003 eV/Å or ten energies in a row lie within 0.04 meV per atom. It stops after 300 steps, or fewer in a cell of over 20 atoms, and has then settled only if its energy moved by under 2 meV per atom in the last fifth of those steps."], "caution": "Some of these results are doubtful; see the notes after them.", "structure": {"cell": {"a": 3.417}, "sites": [["Y", "1a", 0, 0, 0], ["Ir", "1b", 0.5, 0.5, 0.5]], "relaxed_in": "r²SCAN", "starting_structure": "a measured one from the Crystallography Open Database"}, "values": {"volume_in_a_learned_potential_at_its_own_relaxed_structure_in_Å³_per_atom": 19.97, "formation_energy_in_a_learned_potential_at_its_own_relaxed_structures_in_eV_per_atom": -0.914, "energy_above_competing_phases_in_a_learned_potential_at_its_own_relaxed_structures_in_meV_per_atom": -17}, "notes_on_the_results": {"notes": ["Learned potentials relaxed the crystal again, with its symmetry kept, so the structure and all values here come from their relaxations and not from DFT's. They give no moments and no gap. This is PET-OMATPES's structure.", "Relaxed YIr: space group Pm-3m, 2 atoms in the primitive cell, 19.97 Å³ per atom, 11.69 g/cm³", "{\"group\": \"Pm-3m\", \"cell\": {\"a\": 3.419}, \"sites\": [[\"Y\", \"1a\", 0, 0, 0], [\"Ir\", \"1b\", 0.5, 0.5, 0.5]]}", "Neighbours: Y has 8 Ir at 2.96 Å and 6 Y at 3.42 Å. Ir has 8 Y at 2.96 Å and 6 Ir at 3.42 Å.", "PET-OMATPES | r²SCAN | Pm-3m | 19.97 | −0.914 | −17", "PET-OMat | PBE | Pm-3m | 20.17 | −0.813 | −3", "MACE-MPA-0 | PBE | Pm-3m | 20.34 | −0.782 | 1", "Each potential's energies are on its own scale. It relaxed the elements too, and the listed phases that were likeliest to compete: 8 compounds of other formulas. In PET-OMATPES the energy above these competing phases is −17 meV per atom, which is the height above the mixture.", "PET-MAD is left out, since it learned from calculations without spin. Given the above, the following numbers count as no result, and can be far off. PET-MAD gave a volume of 19.97 Å³ per atom, a formation energy of −0.887 eV per atom and a height of −3 meV per atom above the lowest mixture.", "In PET-OMATPES and PET-MAD, the lowest mixture is 83% Y₈Ir₇ (from our own calculations, space group C2/m) and 17% YIr₂ (from the Materials Project, space group Fd-3m), by atoms. In PET-OMat, it is 70% Y₄Ir₃ (from Alexandria, space group R-3m) and 30% YIr₂ (from the Materials Project, space group Fd-3m), by atoms. In MACE-MPA-0, it is 57% Y₅Ir₃ (from the Materials Project, space group P4/ncc) and 43% YIr₂ (from the Materials Project, space group Fd-3m), by atoms.", "Relaxing the crystal took 0 steps in PET-OMATPES (from PET-MAD's result), 2 steps in PET-OMat and 2 steps in MACE-MPA-0."]}, "run_times": {"this_calculation": ["The learned potentials MACE-MPA-0, PET-MAD, PET-OMat and PET-OMATPES, relaxation in each, 13 runs: from 9 s (2 atoms) to 44 s (70 atoms) on 4 vCPUs (AMD EPYC), summing to 5.0 min."]}}